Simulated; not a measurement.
{"formula": "Ba3P3O10Cl", "space_group": "Pca2_1", "property": "relaxed structure and ground state", "method": {"name": "r²SCAN+rVV10", "program": "dft", "in_general": "The crystal is relaxed with density functional theory in a plane-wave PAW code, using r²SCAN+rVV10, with spin. That is r²SCAN, a meta-GGA functional, with the nonlocal rVV10 term for dispersion forces. DFT starts from a learned potential's guess (PET-MAD or PET-OMat) where that lies near the starting structure, and from the starting structure too where the guess goes far. A few collinear magnetic orders are tried wherever a moment survives, and the relaxation keeps the starting symmetry unless such an order lowers it. All this is at 0 K, for perfectly ordered crystals, without zero-point energy, spin–orbit coupling or a Hubbard U."}, "values": {"volume_Å3_per_atom": 16.36, "density_g_per_cm3": 4.18, "formation_energy_eV_per_atom": -2.995, "cohesive_energy_eV_per_atom": 5.77, "band_gap_eV": 5.98, "least_direct_gap_eV": 5.98, "magnetic_order": "none"}, "structure": {"cell": {"a": 14.157, "b": 5.565, "c": 14.117}, "sites": [["Ba", "4a", 0.058, 0.0143, 0], ["Ba", "4a", 0.1825, 0.5015, 0.425], ["Ba", "4a", 0.2024, 0.9972, 0.7123], ["P", "4a", 0.0324, 0.5001, 0.6532], ["P", "4a", 0.0844, 0.5149, 0.8608], ["P", "4a", 0.1808, 0.4904, 0.1291], ["O", "4a", 0.0093, 0.5176, 0.9372], ["O", "4a", 0.0246, 0.542, 0.7638], ["O", "4a", 0.0478, 0.2393, 0.6319], ["O", "4a", 0.0698, 0.4088, 0.1248], ["O", "4a", 0.0985, 0.6773, 0.6081], ["O", "4a", 0.1391, 0.2804, 0.8576], ["O", "4a", 0.1486, 0.7338, 0.8657], ["O", "4a", 0.1878, 0.7356, 0.083], ["O", "4a", 0.2126, 0.4873, 0.2311], ["O", "4a", 0.2235, 0.2879, 0.0703], ["Cl", "4a", 0.1168, 0.9975, 0.355]], "relaxed_in": "r²SCAN+rVV10", "starting_structure": "a measured one from the Crystallography Open Database", "before_relaxation": {"space_group": "Pca2_1", "cell": {"a": 14.277, "b": 5.597, "c": 14.159}, "sites": [["Ba", "4a", 0.0577, 0.0127, 0], ["Ba", "4a", 0.1829, 0.4991, 0.4269], ["Ba", "4a", 0.2027, 0.9973, 0.7132], ["P", "4a", 0.0349, 0.5034, 0.6515], ["P", "4a", 0.0852, 0.5137, 0.8594], ["P", "4a", 0.1774, 0.4913, 0.1316], ["O", "4a", 0.0082, 0.5182, 0.9326], ["O", "4a", 0.0298, 0.5447, 0.7604], ["O", "4a", 0.0508, 0.2467, 0.6299], ["O", "4a", 0.0676, 0.4099, 0.1254], ["O", "4a", 0.098, 0.6797, 0.605], ["O", "4a", 0.1385, 0.2804, 0.8571], ["O", "4a", 0.1481, 0.7301, 0.8671], ["O", "4a", 0.1841, 0.7352, 0.0879], ["O", "4a", 0.208, 0.4827, 0.2329], ["O", "4a", 0.2205, 0.2921, 0.0728], ["Cl", "4a", 0.1205, 0.9963, 0.3612]]}}, "measured": ["Measured at an unlisted temperature: a = 14.277 Å, b = 5.597 Å and c = 14.159 Å (Yu et al., Journal of the American Chemical Society, 2013; COD 4120694). The relaxed volume is 1.7% smaller. In the measured cell, the relaxed fractional coordinates put every atom within 0.10 Å of its measured place."], "notes_on_the_results": {"notes": ["Relaxed Ba₃P₃O₁₀Cl: space group Pca2_1, 68 atoms in the primitive cell, 16.36 Å³ per atom, 4.18 g/cm³", "Neighbours: Ba1 has 9 O at 2.68 to 3.19 Å and 1 Cl at 3.21 Å [1 more O at 3.81 Å]. Ba2 has 7 O at 2.72 to 3.17 Å and 2 Cl at 3.08 and 3.12 Å [2 more O at 3.72 to 3.78 Å]. Ba3 has 8 O at 2.72 to 3.09 Å and 1 Cl at 3.26 Å [1 more O at 3.64 Å]. P1, P2 and P3 have 4 O at 1.50 to 1.64 Å. O1, O5, O6, O9 and O10 have 1 P at 1.50 to 1.53 Å and 3 Ba at 2.72 to 3.19 Å. O2 has 2 P at 1.58 and 1.62 Å (142° apart). O3 has 1 P at 1.50 Å and 2 Ba at 2.78 and 2.81 Å. O4 has 2 P at 1.58 and 1.64 Å (141° apart) and 1 Ba at 2.82 Å. O7 has 1 P at 1.52 Å and 3 Ba (1 at 2.72, 1 at 2.77 and 1 at 2.84 Å). O8 has 1 P at 1.52 Å and 3 Ba (1 at 2.68, 1 at 2.80 and 1 at 3.17 Å). Cl has 4 Ba at 3.08 to 3.26 Å. The shortest Ba–P distance is 3.41 Å.", "Formation energy: −2.995 eV per atom, from bcc Ba (space group Im-3m), black P (space group Cmce; measured enthalpies usually start from red P or else from white P, which lies higher), O₂ molecules and Cl₂ molecules.", "Magnetism: no moments survive from a start with parallel spins.", "Band gap (r²SCAN+rVV10): 5.98 eV, direct, at Γ."]}, "run_times": {"this_calculation": ["The learned potential PET-MAD, first guess at the structure, which DFT may not use (68 atoms): 23 s on 4 vCPUs (Intel Xeon).", "r²SCAN+rVV10 single point, 2 runs (68 atoms): 49 s (40 k-points) and 78 s (8 k-points, spin-polarised) on 16 vCPUs.", "r²SCAN+rVV10 relaxation (68 atoms, 8 k-points, 8 steps): 64 s on 16 vCPUs (Intel Xeon).", "r²SCAN+rVV10 single point with band energies, 2 runs (68 atoms, 8 k-points): 56 s (bands at 7 k-points) and 5.6 min (bands at 68 k-points) on 16 vCPUs.", "Together these used 2.6 vCPU-hours."]}}